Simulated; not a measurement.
{"formula": "RhPSe", "space_group": "P2_13", "property": "Pockels effect", "method": {"name": "r²SCAN perturbation theory for χ⁽²⁾, the Raman tensors, the Born charges and the vibrations at Γ, in a clamped cell at 0 K and at low optical frequency", "program": "The DFT code, with our own scripts for combining those by Veithen, Gonze and Ghosez's formula", "known_error": "In our tests on three crystals whose gaps in r²SCAN are under 1.5 eV, CdSe's r was 0.9 times the measured one, GaAs's 1.4 times, and CuCl's had the wrong sign."}, "notes": ["r is in Voigt's notation, with x, y and z along a, b and c. Symmetry gives the entries that aren't listed, and all change sign in the inverted crystal.", "Each largest value is over all polarisations of the light and directions of the field. The field's sense, which isn't given, is the one that makes r positive, and its parts' signs follow that.", "A field E changes the refractive index n by −n³rE/2.", "A direction in square brackets is a lattice vector's.", "The remaining notes are on the crystal's structure and ground state.", "A real form can lie above another if it is made at high pressure or temperature. DFT can also misrank two forms, as r²SCAN puts rutile above anatase, and hcp Co above bcc.", "The gap in r²SCAN is typically 20 to 30% too narrow, by our tests."], "structure": {"cell": {"a": 5.826}, "sites": [["Rh", "4a", 0.0138, 0.0138, 0.0138], ["P", "4a", 0.6135, 0.6135, 0.6135], ["Se", "4a", 0.3847, 0.3847, 0.3847]], "relaxed_in": "r²SCAN", "starting_structure": "a calculated one from the Materials Project"}, "values": {"largest_r_pm_per_V": 0.13, "largest_n3r_pm_per_V": 9.29, "largest_n3r_over_the_permittivity_along_the_field_pm_per_V": 0.45, "of_the_largest_r": {"light_polarised": "along [111]", "field": "along [111]", "electrons_part_pm_per_V": 0.3, "ions_part_pm_per_V": -0.17, "clamped_permittivity_along_the_field": 20.5, "vibrations_that_give_most": [{"frequency_cm-1": 381, "part_pm_per_V": -0.08, "kinetic_energy": "87% on P and 11% on Rh"}, {"frequency_cm-1": 395, "part_pm_per_V": -0.06, "kinetic_energy": "86% on P and 11% on Se"}, {"frequency_cm-1": 251, "part_pm_per_V": 0.04, "kinetic_energy": "60% on Se and 34% on Rh"}]}, "r_pm_per_V": {"r41": 0.11}, "electrons_parts_pm_per_V": {"r41": 0.26}, "ions_parts_pm_per_V": {"r41": -0.15}, "refractive_index": 4.166}, "ground_state": {"method": "r²SCAN", "program": "dft", "energy_above_hull_meV_per_atom": 20, "magnetic_order": "none"}, "notes_on_the_results": {"notes": ["The electrons' response keeps r²SCAN's own gap, which is about 1.7 eV on its k-mesh, though a mesh can miss the band edges. The cell is clamped, as above its acoustic resonances, so the part that a piezoelectric strain adds is left out.", "The product n³r is largest for about the same light and field as r.", "The ratio of n³r to the clamped permittivity along the field is largest for about the same light and field as r.", "The remaining notes are on the crystal's structure and ground state.", "The crystal lies 20 meV per atom above another structure of this formula, one from Alexandria in space group Pca2_1."]}, "run_times": {"this_property": ["r²SCAN DFPT Raman tensors and χ⁽²⁾ with their ground state (12 atoms, 4×4×4 k-mesh, 7×7×7 k-mesh for the density and further k-points of its own for the field's response): 2.9 min on 16 vCPUs (AMD EPYC).", "r²SCAN DFPT Γ-point phonons, permittivity and Born charges with their ground state (12 atoms, 5×5×5 k-mesh, further k-points of its own for the field's response): 39 s on 16 vCPUs (AMD EPYC).", "Together these used 57 vCPU-minutes."]}}